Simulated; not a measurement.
{"formula": "SrMg6In2", "space_group": "P4/mmm", "property": "Bader charges", "method": {"name": "r²SCAN, with Bader's analysis of the density", "program": "our DFT code", "known_error": "In our tests on over 100 crystals, our DFT code's and VASP's mean charges of an element differed by 0.01 e in the median, and by about 0.3 e at most, in perchlorates, where our DFT code's match a calculation with all the electrons."}, "notes": ["Sites are numbered by element in the order of the structure's list, and are given only where an element's atoms differ by 0.05 e or more.", "A Bader charge is not an oxidation state: in a salt it's usually smaller, and in an alloy it also counts how the atoms share the space.", "Our own script averages the atoms' charges, and gives any maximum of the density on a bond between two like atoms of a non-metal or metalloid to those atoms.", "Electrons between the atoms, as in an electride, count as an atom's unless the density has a maximum there."], "values": {"mean_charges_e": {"Sr": 1.37, "Mg": 0.51, "In": -2.22}, "charges_of_unlike_sites_e": {"Mg1": -0.81, "Mg2": 0.11, "Mg3": 0.94}, "mean_basin_volumes_Å3": {"Sr": 22.4, "Mg": 18.3, "In": 49.9}}, "structure": {"cell": {"a": 4.725, "c": 10.398}, "sites": [["Sr", "1a", 0, 0, 0], ["Mg", "1b", 0, 0, 0.5], ["Mg", "1d", 0.5, 0.5, 0.5], ["Mg", "4i", 0, 0.5, 0.2986], ["In", "2h", 0.5, 0.5, 0.1367]], "relaxed_in": "r²SCAN", "starting_structure": "a calculated one from the Alexandria database"}, "ground_state": {"method": "r²SCAN", "program": "our DFT code", "energy_above_hull_meV_per_atom": 14, "magnetic_order": "none"}, "run_times": {"this_property": ["Our DFT code, r²SCAN single point with Bader charges (9 atoms, 384 k-points): 19 s on 4 vCPUs (AMD EPYC)."]}}